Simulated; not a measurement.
{"formula": "CdCo3P8O24", "space_group": "C2", "property": "altermagnetism and spin splitting", "method": {"name": "r²SCAN+U (U = 2.3 eV on Co)", "program": "dft", "known_error": "Its classing of a given order agreed with a second analysis for all 137 antiferromagnets in our tests, so it is as sure as the calculated order and structure."}, "notes": ["The remaining notes are on the crystal's structure and ground state.", "In our tests on oxides, the gap in r²SCAN with a U missed measured ones by 0.5 eV on average, and was about as often too wide as too narrow.", "r²SCAN+U can choose the wrong magnetic order, or give one to a crystal that really has none."], "structure": {"cell": {"a": 11.953, "b": 8.446, "c": 9.951, "beta": 118.51}, "sites": [["Cd", "2a", 0, 0.0029, 0], ["Co", "2b", 0, 0.8982, 0.5], ["Co", "4c", 0.2471, 0.7054, 0.7485], ["P", "4c", 0.0022, 0.218, 0.7163], ["P", "4c", 0.0134, 0.6802, 0.2322], ["P", "4c", 0.1885, 0.4447, 0.9387], ["P", "4c", 0.2001, 0.4524, 0.4553], ["O", "4c", 0.0321, 0.0732, 0.6576], ["O", "4c", 0.0493, 0.8181, 0.1718], ["O", "4c", 0.0468, 0.7065, 0.6659], ["O", "4c", 0.0546, 0.2066, 0.1772], ["O", "4c", 0.0755, 0.5652, 0.906], ["O", "4c", 0.0892, 0.3285, 0.4251], ["O", "4c", 0.129, 0.322, 0.7989], ["O", "4c", 0.1378, 0.5736, 0.3166], ["O", "4c", 0.198, 0.8684, 0.5662], ["O", "4c", 0.2119, 0.0347, 0.0813], ["O", "4c", 0.2282, 0.3684, 0.0876], ["O", "4c", 0.2365, 0.5306, 0.6022]], "relaxed_in": "r²SCAN+U (U = 2.3 eV on Co)", "starting_structure": "a calculated one from the Materials Project"}, "values": {"is_altermagnet": false, "largest_spin_moment_within_a_sphere_μB": 2.65}, "ground_state": {"method": "r²SCAN+U", "program": "dft", "energy_above_hull_meV_per_atom": 3, "magnetic_order": "antiferromagnetic"}, "notes_on_the_results": {"notes": ["In the calculated order, spins are parallel out to 3.24 Å, and opposed in all of the Co1–Co2 pairs at 5.40 Å and in none of the Co2–Co2 pairs at 5.61 Å. An element's sites are numbered as they come in the structure. The real crystal's pattern can be another.", "It isn't an altermagnet, since a translation takes one spin's atoms to the other's, which makes the two spins' bands the same at every k-point. None of the orders that were searched is one."]}}